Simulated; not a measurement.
{"material": "Fd-3m ZnAl₂S₄(100) on Cmcm CsCuO(100)", "family": "junctions of semiconductors and insulators", "design": {"substrate": "CsCuO", "film": "ZnAl2S4", "fit": 1}, "method": "One abrupt interface between two stoichiometric slabs in vacuum, at 0 K, with the film strained to the substrate. Indices are on the axes of each space group's standard setting. Each crystal was relaxed beforehand in r²SCAN+rVV10 in VASP. The learned potential PET-MAD ranked its faces and endings, and with D3 chose the arrangement, and but for magnetic metals and some other magnets set the film's thinning and inner displacements and each slab's far face, which DFT holds as they are. r²SCAN+rVV10 in our DFT code (PAW, 480 eV, dipole correction) relaxed up to 6 Å on each side of the interface, and the same atoms of each slab alone, for up to three pairs of endings. The values are those of the pair with the highest work of separation less the cost of its two cuts, which is the potential's less what the bare slabs gain in DFT. A further search with PET-MAD and D3 then tried ZnAl₂S₄(100) ending in a chessboard of its tetrahedral cations, which needs a doubled cell. Its best pair of endings was relaxed in the same way, with its next if that was within 0.5 J/m², unless the potential put them over 1.5 J/m² behind the first search's best. They're ranked against single points of the first search's leading pair on that build, whose relaxed bare substrate they use where they share it. In that ranking the cuts' costs are from the bare slabs' DFT energies, with the potential's allowance for one face of a slab having relaxed more than the other. Any lead of under 0.4 J/m² then counts as a tie. Band edges are those of the unstrained bulk crystals in HSE06, plus any spin–orbit shift, lined up by the atoms' potentials in each slab's middle, and followed to the interface along any field there. The spin–orbit shifts of CsCuO and ZnAl₂S₄ are from r²SCAN in VASP.", "check_against_measurements": {"summary": "The valence offsets were compared with published measurements on 103 pairs, whatever face was measured, and the conduction offsets on 40, many of them derived from measured gaps. They were 0.91 and 0.93 eV off (root mean square). Half of the valence offsets were within 0.38 eV, but 19 missed by over 1 eV, and the worst by 3.9 eV. Sorted afterwards, those with a face that is said to be made neutral by a partly filled plane, or with a warning of a field, did no better than predicting no change, and those with a gap of over 6 eV were about 1.2 eV off. The work and the dipole are unchecked. About a fifth of the library was added after this comparison: most of its magnets, ordered alloys and semimetals, every crystal of over 24 atoms, and those with Pr, Nd or a noble gas.", "properties": {"valence offset": {"bar": "missed, with a mean error in a change of 0.92 eV, against a bar of 0.35 and 1.76 for predicting no change", "least_change_taken_as_resolved": "0.95 eV"}, "conduction offset": {"bar": "missed, with a mean error in a change of 0.70 eV, against a bar of 0.35 and 1.42 for predicting no change", "least_change_taken_as_resolved": "0.95 eV"}}}, "known_limit": "Our DFT code often warns that a k-mesh, which is shifted off Γ, lacks the crystal's symmetry. For 107 bulk crystals with that warning, the HSE06 gaps were within 0.1 eV of VASP's. Its effect on the slabs is untested.", "warnings": ["Nothing tests how far the two crystals would react in time, or whether this interface could be grown. Other faces, endings or oxygen contents can give very different values."], "caution": "Some of these results are doubtful; see the notes after them.", "substrate": {"formula": "CsCuO", "space_group": "Cmcm", "lattice_lengths_A": [6.007, 10.218, 4.916], "face": "(100)", "cells_in_the_ending": 1, "outer_planes_before_relaxing": "Cs₂Cu₂O₂, Cs₂Cu₂O₂ at 3.0 Å", "on_the_relaxed_bare_face": "each element's outermost atom lies at a depth of 0.0 Å for Cs, 0.1 Å for Cu and 0.1 Å for O", "hse06_gap_eV": 2.18, "r2scan_rvv10_gap_without_spin_orbit_coupling_eV": 1.17, "spin_orbit_coupling_included": true, "bare_ionisation_energy_eV": 3.29, "bare_electron_affinity_eV": 1.11}, "film": {"formula": "ZnAl2S4", "space_group": "Fd-3m", "lattice_lengths_A": [9.982, 9.982, 9.982], "face": "(100)", "cells_in_the_ending": 2, "outer_planes_before_relaxing": "Zn, Al₄S₈ at 1.2 Å, Zn₂ at 2.5 Å", "on_the_relaxed_bare_face": "each element's outermost atom lies at a depth of 0.0 Å for S, 0.0 Å for Zn and 0.5 Å for Al", "note": "The lattice lengths are the unstrained crystal's, and the bare levels the strained film's.", "hse06_gap_eV": 3.41, "r2scan_rvv10_gap_without_spin_orbit_coupling_eV": 2.88, "spin_orbit_coupling_included": true, "bare_ionisation_energy_eV": 7.0, "bare_electron_affinity_eV": 3.59}, "fit": "2 cells of ZnAl₂S₄(100) on 2 of CsCuO(100), with [010] along [001], in 100.5 Å² and 208 atoms; the film is strained by +2.4% and −1.5% in the plane and −0.4% along its normal", "values": {"valence_offset_eV": -0.91, "conduction_offset_eV": 0.32, "work_of_separation_J_per_m2": 1.02, "shortest_distance_across_A": 1.84, "interface_dipole_eV": 2.8, "alignment": "straddling (type I), with the lower conduction edge in CsCuO and the higher valence edge in CsCuO"}, "standard_errors": {}, "definitions": {"valence_offset_eV": "The film's valence edge less the substrate's.", "conduction_offset_eV": "The film's conduction edge less the substrate's.", "work_of_separation_J_per_m2": "The energy to part the interface into two relaxed slabs, with the film still strained.", "shortest_distance_across_A": "The shortest distance between an atom of the substrate and one of the film.", "interface_dipole_eV": "How far joining raises the film's levels against the substrate's, from where a common vacuum level puts them."}, "search": ["the learned potential PET-MAD, with D3's dispersion, relaxed 32 placings in its first search and 32 more in its further one, and has a work of separation of 1.08 J/m² for the reported placing", "CsCuO ends, before relaxing and in one cell of its face, in Cs₂Cu₂O₂, Cs₂Cu₂O₂ at 3.0 Å", "ZnAl₂S₄(100) is made neutral by a partly filled outer plane, and ends, before relaxing and in 2 cells of its face, in Zn, Al₄S₈ at 1.2 Å, Zn₂ at 2.5 Å"], "other_endings": ["in the same functional, on the earlier build, with ZnAl₂S₄ ending in AlS₂, Zn at 1.3 Å, Al₂S₄ at 2.6 Å (the cut goes through a plane of Al₂S₄, and leaves it partly filled, with AlS₂) (in 1 cell of its face), which ranks 0.86 J/m² behind: valence offset −2.46 eV, conduction offset −1.23 eV, dipole +1.99 eV and work of separation 0.60 J/m², with a bare ionisation energy of 7.75 eV for ZnAl₂S₄ and Al–O nearest across (its joined cell's furthest atom, of Zn, moved 0.95 Å; less sure, for a field in a slab)"], "bonding": "shortest distance across 1.84 Å (Al–O, the film's atom first); contacts within 1.17 times their covalent radii and 0.7 Å of both atoms' shortest: Al–O 2.0 per nm² at 1.84–1.89 Å, Zn–O 1.0 per nm² at 1.97 Å, S–Cs 12.9 per nm² at 3.33–3.80 Å, Al–Cs 2.0 per nm² at 3.43–3.46 Å", "structure": {"cell_A": [[9.832, 0.0, 0.0], [0.0, 10.218, 0.0], [0.0, 0.0, 56.0]], "symbols": "Cs Cs Cu Cu O O Cs Cs Cu Cu O O Cs Cs Cu Cu O O Cs Cs Cu Cu O O Cs Cs Cu Cu O O Cs Cs Cu Cu O O Cs Cs Cu Cu O O Cs Cs Cu Cu O O Cs Cs Cu Cu O O Cs Cs Cu Cu O O Cs Cs Cu Cu O O Cs Cs Cu Cu O O Cs Cs Cu Cu O O Cs Cs Cu Cu O O Cs Cs Cu Cu O O Cs Cs Cu Cu O O Zn S S S S Al Al Al Al S S S S Zn Zn S S S S Al Al Al Al S S S S Zn Zn S S S S Al Al Al Al S S S S Zn Zn S S S S Al Al Al Al S S S S Zn Zn S S S S Al Al Al Al S S S S Zn Zn S S S S Al Al Al Al S S S S Zn Zn S S S S Al Al Al Al S S S S Zn Zn S S S S Al Al Al Al S S S S Zn", "substrate_atoms": 96, "positions_from_the_learned_potential_A": [[3.69, 8.2, 7.28], [1.23, 2.04, 7.27], [9.83, 5.12, 7.42], [2.45, 5.12, 7.42], [3.68, 3.78, 7.43], [1.22, 6.46, 7.43], [3.69, 3.24, 10.35], [1.24, 6.99, 10.36], [9.83, 0.0, 10.21], [2.46, 0.01, 10.21], [3.68, 8.88, 10.21], [1.23, 1.34, 10.2], [3.69, 8.38, 13.31], [1.23, 1.84, 13.31], [0.0, 5.11, 13.31], [2.46, 5.11, 13.31], [3.69, 3.76, 13.31], [1.23, 6.45, 13.31], [3.69, 3.27, 16.32], [1.23, 6.95, 16.32], [0.0, 0.0, 16.32], [2.46, 0.0, 16.32], [3.69, 8.87, 16.32], [1.23, 1.34, 16.32], [3.69, 8.38, 19.32], [1.23, 1.84, 19.32], [0.0, 5.11, 19.32], [2.46, 5.11, 19.32], [3.69, 3.76, 19.32], [1.23, 6.45, 19.32], [3.69, 3.27, 22.32], [1.23, 6.95, 22.32], [0.0, 0.0, 22.32], [2.46, 0.0, 22.32], [3.69, 8.87, 22.32], [1.23, 1.34, 22.32], [3.74, 8.31, 25.46], [1.24, 1.83, 25.33], [9.81, 5.05, 25.23], [2.44, 5.03, 25.32], [3.68, 3.69, 25.4], [1.23, 6.36, 25.24], [3.66, 3.54, 28.55], [0.9, 7.06, 28.12], [9.74, 0.14, 28.1], [2.34, 0.06, 28.49], [3.51, 8.91, 28.94], [1.16, 1.48, 28.42], [8.61, 8.2, 7.28], [6.15, 2.04, 7.27], [4.91, 5.12, 7.42], [7.37, 5.12, 7.42], [8.59, 3.78, 7.43], [6.14, 6.46, 7.43], [8.61, 3.24, 10.35], [6.15, 6.99, 10.36], [4.92, 0.0, 10.21], [7.37, 0.01, 10.21], [8.6, 8.88, 10.21], [6.14, 1.34, 10.2], [8.6, 8.38, 13.31], [6.15, 1.84, 13.31], [4.92, 5.11, 13.31], [7.37, 5.11, 13.31], [8.6, 3.76, 13.31], [6.15, 6.45, 13.31], [8.6, 3.27, 16.32], [6.15, 6.95, 16.32], [4.92, 0.0, 16.32], [7.37, 0.0, 16.32], [8.6, 8.87, 16.32], [6.15, 1.34, 16.32], [8.6, 8.38, 19.32], [6.15, 1.84, 19.32], [4.92, 5.11, 19.32], [7.37, 5.11, 19.32], [8.6, 3.76, 19.32], [6.15, 6.45, 19.32], [8.6, 3.27, 22.32], [6.15, 6.95, 22.32], [4.92, 0.0, 22.32], [7.37, 0.0, 22.32], [8.6, 8.87, 22.32], [6.15, 1.34, 22.32], [8.53, 8.26, 25.16], [6.1, 1.81, 25.39], [4.88, 5.05, 25.39], [7.32, 5.09, 25.31], [8.54, 3.74, 25.26], [6.08, 6.41, 25.37], [8.53, 3.35, 28.16], [6.28, 6.89, 28.66], [4.8, 10.21, 28.66], [7.26, 0.04, 28.36], [8.49, 9.1, 27.79], [6.06, 1.31, 29.0], [7.22, 7.64, 48.67], [8.27, 3.73, 48.73], [1.12, 6.58, 48.72], [3.46, 8.73, 48.72], [6.14, 1.37, 48.73], [8.43, 1.48, 48.22], [5.98, 3.61, 48.22], [3.34, 6.4, 48.22], [1.24, 8.91, 48.22], [3.63, 3.98, 48.42], [0.94, 1.11, 48.42], [8.65, 9.19, 48.51], [5.76, 6.12, 48.51], [9.68, 5.08, 47.44], [4.73, 0.01, 47.44], [0.99, 9.06, 45.94], [3.59, 6.25, 45.95], [5.9, 3.94, 45.95], [8.51, 1.15, 45.95], [5.97, 6.36, 45.97], [8.45, 8.95, 45.97], [1.1, 1.31, 46.06], [3.49, 3.78, 46.06], [1.11, 3.72, 45.94], [8.36, 6.5, 45.99], [6.05, 8.8, 45.99], [3.48, 1.36, 45.94], [2.29, 7.65, 44.68], [7.21, 2.55, 44.68], [8.36, 8.81, 43.6], [1.13, 1.39, 43.6], [3.45, 3.7, 43.6], [6.05, 6.5, 43.6], [8.44, 6.38, 43.51], [5.98, 8.93, 43.51], [3.52, 1.27, 43.51], [1.06, 3.82, 43.51], [3.59, 9.05, 43.43], [0.99, 6.26, 43.43], [8.51, 3.94, 43.43], [5.91, 1.15, 43.43], [9.66, 10.21, 42.27], [4.75, 5.1, 42.27], [0.99, 3.94, 41.11], [3.59, 1.15, 41.11], [5.91, 9.05, 41.11], [8.51, 6.26, 41.11], [5.98, 1.27, 41.03], [8.44, 3.82, 41.03], [1.06, 6.38, 41.03], [3.52, 8.93, 41.03], [1.13, 8.81, 40.94], [8.36, 1.39, 40.94], [6.05, 3.7, 40.94], [3.45, 6.5, 40.94], [2.29, 2.55, 39.78], [7.21, 7.65, 39.78], [8.36, 3.7, 38.63], [1.13, 6.5, 38.63], [3.45, 8.81, 38.63], [6.05, 1.39, 38.63], [8.44, 1.27, 38.54], [5.98, 3.82, 38.54], [3.52, 6.38, 38.54], [1.06, 8.93, 38.54], [3.59, 3.94, 38.45], [0.99, 1.15, 38.45], [8.51, 9.05, 38.45], [5.91, 6.26, 38.45], [9.66, 5.1, 37.3], [4.75, 10.21, 37.3], [0.99, 9.05, 36.14], [3.59, 6.26, 36.14], [5.91, 3.94, 36.14], [8.51, 1.15, 36.14], [5.98, 6.38, 36.05], [8.44, 8.93, 36.05], [1.06, 1.27, 36.05], [3.52, 3.82, 36.05], [1.13, 3.7, 35.97], [8.36, 6.5, 35.97], [6.05, 8.81, 35.97], [3.45, 1.39, 35.97], [2.39, 7.74, 34.86], [7.1, 2.45, 34.84], [8.34, 8.8, 33.65], [1.13, 1.37, 33.67], [3.47, 3.69, 33.62], [6.03, 6.5, 33.61], [8.41, 6.4, 33.57], [5.94, 8.96, 33.49], [3.53, 1.22, 33.52], [1.1, 3.78, 33.6], [3.58, 9.03, 33.41], [1.0, 6.22, 33.71], [8.53, 3.96, 33.75], [5.91, 1.18, 33.36], [9.66, 10.16, 32.37], [4.74, 5.11, 32.23], [0.94, 3.91, 31.14], [3.45, 1.15, 31.12], [5.9, 9.11, 31.1], [8.64, 6.2, 31.14], [6.1, 1.29, 30.84], [8.4, 3.81, 31.53], [1.13, 6.57, 31.52], [3.52, 8.89, 30.83], [1.12, 8.8, 30.99], [8.53, 1.48, 31.01], [6.17, 3.75, 30.88], [3.34, 6.42, 30.81], [1.3, 1.79, 30.35]], "relaxed_positions_A": [[3.69, 8.2, 7.28], [1.23, 2.04, 7.27], [9.83, 5.12, 7.42], [2.45, 5.12, 7.42], [3.68, 3.78, 7.43], [1.22, 6.46, 7.43], [3.69, 3.24, 10.35], [1.24, 6.99, 10.36], [9.83, 0.0, 10.21], [2.46, 0.01, 10.21], [3.68, 8.88, 10.21], [1.23, 1.34, 10.2], [3.69, 8.38, 13.31], [1.23, 1.84, 13.31], [0.0, 5.11, 13.31], [2.46, 5.11, 13.31], [3.69, 3.76, 13.31], [1.23, 6.45, 13.31], [3.69, 3.27, 16.32], [1.23, 6.95, 16.32], [0.0, 0.0, 16.32], [2.46, 0.0, 16.32], [3.69, 8.87, 16.32], [1.23, 1.34, 16.32], [3.69, 8.38, 19.32], [1.23, 1.84, 19.32], [0.0, 5.11, 19.32], [2.46, 5.11, 19.32], [3.69, 3.76, 19.32], [1.23, 6.45, 19.32], [3.69, 3.27, 22.32], [1.23, 6.95, 22.32], [0.0, 0.0, 22.32], [2.46, 0.0, 22.32], [3.69, 8.87, 22.32], [1.23, 1.34, 22.32], [3.73, 8.32, 25.46], [1.25, 1.8, 25.33], [9.81, 5.05, 25.22], [2.44, 5.03, 25.32], [3.68, 3.69, 25.4], [1.23, 6.37, 25.23], [3.68, 3.52, 28.52], [0.87, 7.04, 28.1], [9.73, 0.13, 28.1], [2.34, 0.06, 28.48], [3.52, 8.92, 28.93], [1.15, 1.47, 28.41], [8.61, 8.2, 7.28], [6.15, 2.04, 7.27], [4.91, 5.12, 7.42], [7.37, 5.12, 7.42], [8.59, 3.78, 7.43], [6.14, 6.46, 7.43], [8.61, 3.24, 10.35], [6.15, 6.99, 10.36], [4.92, 0.0, 10.21], [7.37, 0.01, 10.21], [8.6, 8.88, 10.21], [6.14, 1.34, 10.2], [8.6, 8.38, 13.31], [6.15, 1.84, 13.31], [4.92, 5.11, 13.31], [7.37, 5.11, 13.31], [8.6, 3.76, 13.31], [6.15, 6.45, 13.31], [8.6, 3.27, 16.32], [6.15, 6.95, 16.32], [4.92, 0.0, 16.32], [7.37, 0.0, 16.32], [8.6, 8.87, 16.32], [6.15, 1.34, 16.32], [8.6, 8.38, 19.32], [6.15, 1.84, 19.32], [4.92, 5.11, 19.32], [7.37, 5.11, 19.32], [8.6, 3.76, 19.32], [6.15, 6.45, 19.32], [8.6, 3.27, 22.32], [6.15, 6.95, 22.32], [4.92, 0.0, 22.32], [7.37, 0.0, 22.32], [8.6, 8.87, 22.32], [6.15, 1.34, 22.32], [8.5, 8.28, 25.16], [6.09, 1.79, 25.38], [4.88, 5.05, 25.39], [7.32, 5.08, 25.3], [8.55, 3.74, 25.25], [6.08, 6.4, 25.38], [8.53, 3.35, 28.13], [6.29, 6.9, 28.63], [4.81, 10.21, 28.67], [7.27, 0.04, 28.34], [8.5, 9.07, 27.8], [6.07, 1.31, 28.99], [7.22, 7.64, 48.69], [8.28, 3.73, 48.74], [1.12, 6.58, 48.73], [3.46, 8.73, 48.74], [6.14, 1.37, 48.74], [8.43, 1.48, 48.23], [5.99, 3.61, 48.23], [3.34, 6.4, 48.23], [1.24, 8.91, 48.23], [3.63, 3.98, 48.43], [0.95, 1.11, 48.43], [8.65, 9.19, 48.52], [5.76, 6.12, 48.52], [9.69, 5.08, 47.45], [4.73, 0.01, 47.45], [0.99, 9.06, 45.96], [3.59, 6.25, 45.96], [5.9, 3.94, 45.96], [8.52, 1.15, 45.96], [5.97, 6.36, 45.99], [8.45, 8.95, 45.99], [1.1, 1.31, 46.08], [3.49, 3.78, 46.08], [1.11, 3.72, 45.96], [8.36, 6.5, 46.0], [6.06, 8.8, 46.0], [3.48, 1.36, 45.96], [2.29, 7.65, 44.69], [7.21, 2.55, 44.69], [8.37, 8.81, 43.61], [1.14, 1.39, 43.61], [3.45, 3.7, 43.61], [6.05, 6.5, 43.61], [8.44, 6.38, 43.53], [5.98, 8.93, 43.53], [3.52, 1.27, 43.53], [1.07, 3.82, 43.53], [3.6, 9.05, 43.44], [0.99, 6.26, 43.44], [8.51, 3.94, 43.44], [5.91, 1.15, 43.44], [9.67, 10.21, 42.28], [4.75, 5.1, 42.28], [0.99, 3.94, 41.13], [3.59, 1.15, 41.13], [5.91, 9.05, 41.13], [8.51, 6.26, 41.13], [5.98, 1.27, 41.04], [8.44, 3.82, 41.04], [1.06, 6.38, 41.04], [3.52, 8.93, 41.04], [1.14, 8.81, 40.95], [8.37, 1.39, 40.95], [6.05, 3.7, 40.95], [3.45, 6.5, 40.95], [2.29, 2.55, 39.8], [7.21, 7.65, 39.8], [8.37, 3.7, 38.64], [1.14, 6.5, 38.64], [3.45, 8.81, 38.64], [6.05, 1.39, 38.64], [8.44, 1.27, 38.55], [5.98, 3.82, 38.55], [3.52, 6.38, 38.55], [1.07, 8.93, 38.55], [3.6, 3.94, 38.47], [0.99, 1.15, 38.47], [8.51, 9.05, 38.47], [5.91, 6.26, 38.47], [9.67, 5.1, 37.31], [4.75, 10.21, 37.31], [0.99, 9.05, 36.15], [3.59, 6.26, 36.15], [5.91, 3.94, 36.15], [8.51, 1.15, 36.15], [5.98, 6.38, 36.07], [8.44, 8.93, 36.07], [1.06, 1.27, 36.07], [3.52, 3.82, 36.07], [1.14, 3.7, 35.98], [8.37, 6.5, 35.98], [6.05, 8.81, 35.98], [3.45, 1.39, 35.98], [2.39, 7.74, 34.86], [7.11, 2.45, 34.85], [8.34, 8.81, 33.66], [1.14, 1.37, 33.68], [3.46, 3.7, 33.62], [6.04, 6.49, 33.61], [8.41, 6.4, 33.57], [5.94, 8.96, 33.48], [3.53, 1.23, 33.52], [1.1, 3.78, 33.6], [3.59, 9.03, 33.41], [1.0, 6.23, 33.71], [8.53, 3.96, 33.74], [5.91, 1.19, 33.35], [9.67, 10.14, 32.37], [4.74, 5.1, 32.23], [0.94, 3.92, 31.12], [3.43, 1.15, 31.1], [5.9, 9.12, 31.09], [8.64, 6.22, 31.15], [6.13, 1.29, 30.83], [8.42, 3.83, 31.53], [1.14, 6.55, 31.52], [3.51, 8.89, 30.82], [1.12, 8.79, 30.98], [8.55, 1.49, 31.02], [6.19, 3.76, 30.87], [3.35, 6.42, 30.81], [1.27, 1.76, 30.35]], "largest_force_eV_per_A": 0.026}, "notes_on_the_results": {"warnings": ["ZnAl₂S₄'s bare levels, and so the dipole, are those of its partly filled plane, and may be far from a real surface's. So may the line-up, where the crystals hardly bond.", "The joined cell has rearranged, moving an atom of Zn in ZnAl₂S₄ by 1.4 Å, and another search could end elsewhere.", "The calculated cell of CsCuO differs in shape from its measured one by over 5%, so the fit and the strains may not be the real crystal's.", "The comparison with measurements was made on an earlier build than this pair's runs, and wasn't repeated on theirs."]}, "run_times": ["structure search with the learned potential PET-MAD and D3 (208 atoms): 538 s on 16 vCPUs (AMD EPYC).", "r²SCAN+rVV10 potentials and edges of a bulk crystal in our DFT code, 2 runs (6 to 14 atoms): 5 to 11 s each on 16 vCPUs (AMD EPYC, Intel Xeon).", "HSE06 band edges of a bulk crystal in our DFT code, 2 runs (6 to 14 atoms): 8 to 12 s each on 16 vCPUs (AMD EPYC).", "r²SCAN+rVV10 relaxation of a slab in our DFT code, 3 runs (96 to 208 atoms): 149 to 646 s each on 16 vCPUs (Intel Xeon).", "r²SCAN+rVV10 single point of a slab in our DFT code, 3 runs (96 to 208 atoms): 40 to 278 s each on 16 vCPUs (Intel Xeon).", "structure search with the learned potential PET-MAD and D3 (208 atoms): 451 s on 16 vCPUs (Intel Xeon).", "r²SCAN+rVV10 single point of a slab in our DFT code, 2 runs (208 atoms): 159 to 270 s each on 16 vCPUs (AMD EPYC).", "r²SCAN+rVV10 single point of a slab in our DFT code, 3 runs (96 to 112 atoms): 40 to 93 s each on 8 vCPUs (AMD EPYC).", "potentials and band edges of a bulk crystal in our DFT code, in r²SCAN+rVV10, 2 runs (6 to 14 atoms): 4 to 6 s each on 16 vCPUs (AMD EPYC, Intel Xeon).", "r²SCAN+rVV10 relaxation of a slab in our DFT code (208 atoms): 114 s on 32 vCPUs (AMD EPYC).", "r²SCAN+rVV10 relaxation of a slab in our DFT code (112 atoms): 64 s on 16 vCPUs (AMD EPYC).", "energies of bare slabs, with their faces cut and relaxed, in the learned potential PET-MAD with D3 (112 atoms): 87 s on 4 vCPUs (Intel Xeon).", "HSE06 band edges of CsCuO, at listed points and over the zone, in our DFT code (6 atoms): 13 s on 16 vCPUs (AMD EPYC).", "HSE06 band edges of ZnAl₂S₄, at listed points and over the zone, in our DFT code (14 atoms): 23 s on 16 vCPUs (Intel Xeon)."]}